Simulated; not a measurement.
{"formula": "KAuO", "space_group": "I4/mmm", "property": "lattice thermal conductivity", "of": {"temperature_K": 300}, "method": {"name": "the phonons' Boltzmann equation with three-phonon, four-phonon and isotope scattering, and wave-like tunnelling between branches, on forces from r²SCAN", "program": "The DFT code, phono3py 4.13 and FourPhonon 1.3, with our own scripts for the force constants", "known_error": "In our test of r²SCAN near 300 K on 44 crystals that are bonded in three dimensions, it lay typically 13% above single crystals' measured values and 50% above polycrystals', and one in ten was off by a factor of 2."}, "notes": ["The crystal is taken as perfectly ordered, and any mixing of its elements on one kind of site, as in a solid solution, would usually lower the conductivity, and greatly if their masses differ widely.", "The conductivity is a mean over directions, for the perfect lattice as it is at 0 K, whether or not that survives to this temperature.", "The force constants were fitted to the forces in 76 randomly displaced supercells, with Born charges found by perturbation theory with r²SCAN.", "The strongest bonds set the cubic forces' share, which says little of a loosely held atom.", "The carriers' medians are weighted by the heat that each mode carries, and that of the free path needn't be the product of the other two. These medians follow whichever modes still carry the heat, so more scattering can raise them.", "Branches are counted from the lowest at each wavevector.", "The phonons' mesh has 550 wavevectors, and a listed mode's share of the heat is that of all its equivalent wavevectors together. The modes nearest Γ also stand for the longer waves that the mesh misses, so their shares, and those of the lowest frequencies, depend on the mesh.", "Tunnelling between branches is in the conductivity, and is left out of the shares of the heat and of the medians.", "Wavevectors q are in the reciprocal axes of the conventional cell.", "The values leave out spin–orbit coupling.", "The remaining notes are on the crystal's structure and ground state.", "In our tests on compounds of Rh, Ir, Pd, Pt or Au with oxygen or a halogen, the gap in r²SCAN was typically 30 to 50% narrower than HSE06's, which may itself be too wide."], "structure": {"cell": {"a": 9.723, "c": 5.499}, "sites": [["K", "8i", 0.3121, 0, 0], ["Au", "8h", 0.3468, 0.3468, 0], ["O", "8j", 0.2047, 0.5, 0]], "relaxed_in": "r²SCAN", "starting_structure": "a calculated one, made by putting other elements into a structure from the Materials Project or the Crystallography Open Database and relaxing it with the learned potential PET-OMat"}, "values": {"conductivity_W_per_m_K": 2.2, "conductivity_by_axis_W_per_m_K": {"a": 2.2, "b": 2.2, "c": 2.3}, "isotopically_pure_conductivity_W_per_m_K": 2.2, "conductivity_in_100_nm_grains_W_per_m_K": 1.5, "frequency_below_which_heat_is_carried_in_100_nm_grains_cm-1": {"50%": 34, "90%": 107}, "percent_of_heat_by_the_lowest_three_branches_in_100_nm_grains": 73, "lattice_thermal_diffusivity_mm2_per_s": 1.3, "isochoric_heat_capacity_MJ_per_m3_K": 1.69, "heat_carriers": {"median_free_path_nm": 35, "median_speed_km_per_s": 1.3, "median_lifetime_ps": 21, "percent_of_heat_capacity_that_carries_half_the_heat": 0.95}, "frequency_below_which_heat_is_carried_cm-1": {"50%": 27, "90%": 77}, "percent_of_heat_by_frequency_cm-1": {"0 to 20": 31, "20 to 40": 45, "40 to 60": 12, "60 to 80": 2, "80 to 100": 3, "100 to 120": 2, "over 120": 5}, "percent_of_heat_by_branch": {"1": 36, "2": 24, "3": 22, "4": 4, "5": 2, "6": 1, "7 to 36": 12}, "modes_that_carry_the_most_heat": [{"branch": 1, "at": "q = (1/5, 0, 0)", "equivalent_wavevectors": 4, "frequency_cm-1": 8, "speed_km_per_s": 1.2, "lifetime_ps": 310, "percent_of_heat": 5.3}, {"branch": 3, "at": "q = (1/5, 0, 1/11)", "equivalent_wavevectors": 8, "frequency_cm-1": 24, "speed_km_per_s": 2.7, "lifetime_ps": 34, "percent_of_heat": 4.3}, {"branch": 3, "at": "q = (1/5, 0, 0)", "equivalent_wavevectors": 4, "frequency_cm-1": 22, "speed_km_per_s": 3.0, "lifetime_ps": 34, "percent_of_heat": 3.4}, {"branch": 2, "at": "q = (1/5, 0, 1/11)", "equivalent_wavevectors": 8, "frequency_cm-1": 16, "speed_km_per_s": 2.0, "lifetime_ps": 41, "percent_of_heat": 2.7}, {"branch": 1, "at": "q = (0, 0, 1/11)", "equivalent_wavevectors": 2, "frequency_cm-1": 6, "speed_km_per_s": 1.2, "lifetime_ps": 480, "percent_of_heat": 2.6}, {"branch": 2, "at": "q = (0, 0, 1/11)", "equivalent_wavevectors": 2, "frequency_cm-1": 6, "speed_km_per_s": 1.2, "lifetime_ps": 480, "percent_of_heat": 2.6}, {"branch": 2, "at": "q = (1/5, 1/5, 1/11)", "equivalent_wavevectors": 8, "frequency_cm-1": 19, "speed_km_per_s": 2.1, "lifetime_ps": 34, "percent_of_heat": 2.4}, {"branch": 1, "at": "q = (1/5, 1/5, 0)", "equivalent_wavevectors": 4, "frequency_cm-1": 12, "speed_km_per_s": 1.2, "lifetime_ps": 180, "percent_of_heat": 2.3}], "heat_capacity_weighted_anharmonic_linewidth_percent_of_frequency": 3.2, "cubic_forces_at_classical_thermal_displacements_percent_of_harmonic": 22, "four_phonon_percent_of_heat_carrying_phonons_scattering": 9, "tunnelling_percent_of_conductivity": 6}, "ground_state": {"method": "r²SCAN", "program": "dft", "energy_above_hull_meV_per_atom": 0, "magnetic_order": "none"}, "notes_on_the_results": {"notes": ["The conductivity would be 11% higher without four-phonon scattering, and unchanged in the relaxation-time approximation.", "Our own correction for the longest sound waves, which phono3py's mesh samples poorly, gives 13% of the conductivity.", "The grains' walls are taken to scatter every phonon. The conductivity in grains includes 0.14 W/(m K) of tunnelling, which was calculated again with the walls' scattering added to the modes' widths.", "Tunnelling isn't calculated again for the mean values without four-phonon scattering and with one isotope of each element, but is held at 0.14 W/(m K).", "By the fitted force constants, the lowest optical mode at Γ is 40 cm⁻¹, moving the atoms mostly along c, with 84% of its kinetic energy on Au; and the lowest mode of the waves that double the cell, at q = (1/2, 1/2, 0), is 26 cm⁻¹, moving the atoms mostly along c, with 73% of its kinetic energy on Au and 18% on K. Under 40 cm⁻¹ the fit can be off by tens of cm⁻¹, and can hide a weak instability. A mode can be low because its atoms are heavy, so these shares needn't show which atom is held most loosely.", "A separate calculation of its harmonic spectrum, by frozen waves, found no imaginary mode at its own wavevectors."]}, "run_times": {"this_property": ["Drawing of randomly displaced supercells: 1 s on 4 vCPUs (AMD EPYC).", "r²SCAN single point, 70 runs: from 7 s (48 atoms, 9 k-points) to 56 s (60 atoms, 12 k-points) on 16 vCPUs, summing to 28 min.", "r²SCAN single point, 10 runs (36 atoms): from 22 s (2×2×2 k-mesh) to 40 s (9 k-points) on 4 vCPUs (Intel Xeon), summing to 4.7 min.", "r²SCAN DFPT permittivity and Born charges with their ground state (12 atoms, 81 k-points, further k-points of its own for the field's response): 21 s on 4 vCPUs (AMD EPYC 9R45).", "phono3py and FourPhonon, phonon Boltzmann transport with three-phonon scattering and randomly sampled four-phonon processes, after a fit of force constants to given forces (12 atoms, 550 three-phonon q-points): 2.1 min on 16 vCPUs (Intel Xeon).", "Together these used 8.5 vCPU-hours."]}}